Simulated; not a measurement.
{"title": "HCl splitting its H–Cl bond over AlF and NH, on AlN(10-10), with one F on each top Al and one H on each top N", "sort": "a cation's further halogenation", "process": "chemical etching, by neutral molecules or atoms in a vacuum, with no ions, light or solvent", "equation": "*AlF + *NH + HCl(g) → *AlF–Cl + *NH–H", "notation": "A star marks an atom that is bound to the rest of the solid, a dot a dangling bond, and (g) one molecule or atom in the gas. A cation is written with every halogen that touches it, shared ones included, and without its other anions, so that isn't its valence.", "surface": "AlN(10-10), with one F on each top Al and one H on each top N.", "molecules": ["HCl, hydrogen chloride"], "series": [{"series": "A molecule parts over two of the surface's atoms (the proton's relay: none; the surface: AlN(10-10), with one F on each top Al and one H on each top N; the site: 1; the cation's halogens: F; the atoms to which its halves are drawn: Al and NH)", "what_changes": "the etchant", "here": "HCl"}, {"series": "A molecule parts over two of the surface's atoms (the etchant: HCl; the proton's relay: none; the cation's halogens: F; the atoms to which its halves are drawn: a cation and NH)", "what_changes": "the surface and its site", "here": "AlN(10-10), with one F on each top Al and one H on each top N; site 1, Al and NH"}], "method": {"slab": "The slab was cut from the bulk crystal, with 4 bilayers and the same ending on its back. That and the lowest 2 bilayers are held. The best arrangements from annealing with the learned potential PET-MAD-S were at most 0.01 eV lower in DFT. For this record DFT relaxed all but the 60 held atoms of the slab's 120 (Al₄₈N₄₈H₁₂F₁₂), in a periodic cell of 10.56 by 9.95 Å at 118° (0.93 nm²) that is 27.5 Å high. The cell's sides and the held atoms' places were set beforehand, with our DFT code, another plane-wave PAW code.", "dft": "Plane-wave PAW DFT in VASP 6.6.1, with a cutoff of 500 eV, the Γ point alone, Gaussian smearing of 0.01 eV and a dipole correction. Each gas is one molecule in a box, at the same cutoff. The PAW datasets are VASP's Al, Cl_h, F_GW_new, H_GW and N_GW_new, whose projectors are applied in real space on slabs. Structures were converged on r²SCAN+rVV10's own forces, to 0.03 eV/Å unless a doubt says otherwise, by our optimiser, in which a learned potential only chooses the next point. Each energy is then a single point from a fresh start, with its total moment held at a whole number. Where a closed shell on a slab had orbitals that polarise easily, or a narrow gap, a start with opposed moments was tried too, and a triplet if that won, if the gap was narrow or, in r²SCAN+rVV10, if one atom had filled and empty levels close together. A molecule with a small gap was tried at other total moments. Other methods began from r²SCAN+rVV10's moments, and on a slab kept an open shell's total. The lowest state is given, and that search can miss a lower one. The values in HSE06-D3(BJ), rev-vdW-DF2 and RPBE are such single points on r²SCAN+rVV10's structures, and not those methods' own minima or saddles. RPBE has no dispersion term, so can put a state that dispersion binds, as it does a large adsorbed molecule, far too high. Short launches in RPBE start each run, seed its spins, and print the charges of r²SCAN+rVV10's orbitals, which they then hold still. Their energies and forces, of which VASP can warn, aren't used. HSE06's exact exchange is on VASP's coarser grid (PRECFOCK = Fast), which by an estimate puts about 1% of such cases off by 0.02 to 0.05 eV, or over 10% of a small value.", "search": "Paths were searched with the potential PET-MAD (PET-MAD-S 1.6, learned from r²SCAN without spin), with D3(BJ) added. From 4 choices of reacting atoms it relaxed 96 poses with the bonds half made, tried to climb from 6 of them to saddles, and drove the bonds from 10 other starts, and found 15 paths, repeats included. The choices were of these sorts: over two bonded atoms; over two atoms that aren't bonded. 4 of the lowest paths were then tried in DFT. The record gives one that runs downhill from the gas if there is one, and otherwise the lowest, preferring those without side reactions. Each saddle has a negative curvature in DFT, and was followed down on both sides. A lower path, or another reaction altogether, may exist. Any barrier between the gas and the path's start wasn't searched for in DFT. Beside those counts, a second search from 26 new starts, with another learned potential, offered DFT two further paths. The lowest product was also sought by a second search, from new starts.", "zero_point_terms": "They are harmonic, from the vibrations of 10 atoms at and around the reacting bonds, with all the others held. DFT's are from central differences of 0.03 Å, which soften the turning of an X–H, so that a free H₂'s or HF's reads up to about 200i cm⁻¹. "}, "known_errors": ["This sort of step hasn't been checked against measurements. Where 17 saddles from the same search were set against experiments, mostly for small molecules on silicon and metals, r²SCAN+rVV10's energy from the gas was off by 0.38 eV on average (70% of their mean size), and too low in 16. These checks, and any counts of repeated searches, are from calculations in our DFT code, another code. The quickest 26 of 28 steps that were searched afresh in both codes had the same sort of outcome, though in one a search found only a part of the path. Their r²SCAN+rVV10 barriers and other energies differed by a mean 0.018 eV (under 2%), and by at most 0.05 eV but for two reaction energies (0.13 and 0.28 eV), whose searches probably found different products. The other 2 weren't compared.", "In a random 44 steps with a whole barrier, a harder search from another seed moved that by a mean 0.04 eV (3%), and lowered no highest saddle by over 0.05 eV, but in two it found only a barrier 0.3 or 0.5 eV (5 or 48%) higher. Of eight with a partial or stray path, it lowered one by 1.05 eV (75% of those barriers' mean). Of 11 with no barrier, it gave a saddle in one. ", "Energies are electronic ones, extrapolated to no smearing, with no zero-point, thermal or entropy terms and no spin–orbit coupling. They hold for this slab and coverage, and the slab's size wasn't varied for this case."], "reacting_bonds": {"mechanism_searched": "The molecule's Cl goes to Al. Its H goes to NH.", "site_and_mechanism": "over two bonded atoms", "bonds_to_form": ["Al85–Cl121", "N91–H122"], "bonds_to_break": ["Cl121–H122"], "bonds_free_to_break_or_stay": ["Al85–N91"]}, "outcome": "One saddle was found on the path.", "values": [{"quantity": "barrier", "definition": "The energy of the saddle less that of the path's start.", "eV": {"r²SCAN+rVV10": 2.2, "HSE06-D3(BJ)": 2.25, "rev-vdW-DF2": 2.17, "RPBE": 2.48}, "agreement": "The slab's 3 methods with dispersion span 0.08 eV, or 4% of r²SCAN+rVV10's value.", "zero_point_term_to_add_eV": {"r²SCAN+rVV10": -0.01}}, {"quantity": "saddle's energy from the gas", "definition": "The energy of the saddle less that of the reactants apart. It's negative where the saddle lies below the gas's level.", "eV": {"r²SCAN+rVV10": 1.77, "HSE06-D3(BJ)": 1.83, "rev-vdW-DF2": 1.8, "RPBE": 2.49}, "agreement": "The slab's 3 methods with dispersion agree on the sign, and span 0.06 eV, or 3% of r²SCAN+rVV10's value. RPBE, without dispersion, has the same sign as r²SCAN+rVV10.", "zero_point_term_to_add_eV": {"r²SCAN+rVV10": 0.03}}, {"quantity": "reverse barrier", "definition": "The energy of the saddle less that of the path's end.", "eV": {"r²SCAN+rVV10": 0.2, "HSE06-D3(BJ)": 0.26, "rev-vdW-DF2": 0.16, "RPBE": 0.18}, "agreement": "The slab's 3 methods with dispersion span 0.10 eV, or 50% of r²SCAN+rVV10's value.", "zero_point_term_to_add_eV": {"r²SCAN+rVV10": -0.11}}, {"quantity": "adsorption energy", "definition": "The energy of the path's start less that of the reactants apart. It's negative where the gas binds, before it reacts. Only places near the reacting sites were searched.", "eV": {"r²SCAN+rVV10": -0.43, "HSE06-D3(BJ)": -0.42, "rev-vdW-DF2": -0.37, "RPBE": 0.01}, "agreement": "The slab's 3 methods with dispersion agree on the sign, and span 0.06 eV, or 14% of r²SCAN+rVV10's value.", "zero_point_term_to_add_eV": {"r²SCAN+rVV10": 0.04}}, {"quantity": "reaction energy", "definition": "The energy of the path's end less that of the reactants apart. It's negative where the step releases energy. The product is the minimum in which this path ends, and may not be the lowest.", "eV": {"r²SCAN+rVV10": 1.57, "HSE06-D3(BJ)": 1.57, "rev-vdW-DF2": 1.64, "RPBE": 2.31}, "agreement": "The slab's 3 methods with dispersion agree on the sign, and span 0.07 eV, or 4% of r²SCAN+rVV10's value. RPBE, without dispersion, has the same sign as r²SCAN+rVV10.", "zero_point_term_to_add_eV": {"r²SCAN+rVV10": 0.14}}, {"quantity": "reaction energy to the lowest product found", "definition": "The same equation's energy, to the lowest product of a separate search over sites and conformers, which a learned potential proposed and DFT relaxed. No path to that product was calculated. This case's series take this value. Its route or site: over two atoms that aren't bonded. In it Al85 is bonded to F97, N91, N79, N81 and Cl121; N93 is bonded to H122, H105, Al76 and Al78; Cl121 is bonded to Al85; H122 is bonded to N93. The lowest product also has Al87–N94 and Al90–F97 formed, and Al87–N93 parted, which its energy includes.", "eV": {"r²SCAN+rVV10": 1.34, "HSE06-D3(BJ)": 1.4, "rev-vdW-DF2": 1.42, "RPBE": 2.15}, "agreement": "The slab's 3 methods with dispersion agree on the sign, and span 0.08 eV, or 6% of r²SCAN+rVV10's value. RPBE, without dispersion, has the same sign as r²SCAN+rVV10."}], "rate_constants": {"about": "log₁₀ of rates in s⁻¹ over one saddle at one site, by harmonic transition-state theory. Each takes its method's energies, and r²SCAN+rVV10's quantum vibrations of the atoms that the zero-point terms cover, with those under 50 cm⁻¹ raised to that. The spread is that of the methods with dispersion. It isn't the whole error, since tunnelling, other paths, anharmonic motion and the other atoms' entropy are left out. None is given where a barrier is too low for the theory, or from a molecule that the method binds by under 3kT. They haven't been checked against measurements, and aren't rates of growth or etching.", "tables": [{"of": "From the gas over the saddle. It's for a free site and an ideal gas at 1 Torr, and holds while adsorbed molecules mostly desorb again. None is given where they would mostly fill the site.", "rates": [{"celsius": 25, "log10_per_second": {"r²SCAN+rVV10": -28.3, "HSE06-D3(BJ)": -29.2, "rev-vdW-DF2": -28.8, "RPBE": -40.5}, "spread_in_decades": 0.9}, {"celsius": 250, "log10_per_second": {"r²SCAN+rVV10": -15.3, "HSE06-D3(BJ)": -15.9, "rev-vdW-DF2": -15.6, "RPBE": -22.2}, "spread_in_decades": 0.6}, {"celsius": 600, "log10_per_second": {"r²SCAN+rVV10": -8.3, "HSE06-D3(BJ)": -8.7, "rev-vdW-DF2": -8.5, "RPBE": -12.5}, "spread_in_decades": 0.4}]}, {"of": "From the path's start over the saddle. The molecule can desorb instead, so this doesn't rank gases by how readily they react.", "rates": [{"celsius": 25, "log10_per_second": {"r²SCAN+rVV10": -25.7, "HSE06-D3(BJ)": -26.5, "rev-vdW-DF2": -25.2, "RPBE": null}, "spread_in_decades": 1.3}, {"celsius": 250, "log10_per_second": {"r²SCAN+rVV10": -10.0, "HSE06-D3(BJ)": -10.4, "rev-vdW-DF2": -9.7, "RPBE": null}, "spread_in_decades": 0.7}, {"celsius": 600, "log10_per_second": {"r²SCAN+rVV10": -1.6, "HSE06-D3(BJ)": -1.9, "rev-vdW-DF2": -1.5, "RPBE": null}, "spread_in_decades": 0.4}]}, {"of": "Backwards from the path's end over the saddle.", "rates": [{"celsius": 25, "log10_per_second": {"r²SCAN+rVV10": 10.9, "HSE06-D3(BJ)": 10.0, "rev-vdW-DF2": 11.7, "RPBE": 11.4}, "spread_in_decades": 1.7}, {"celsius": 250, "log10_per_second": {"r²SCAN+rVV10": 11.7, "HSE06-D3(BJ)": 11.1, "rev-vdW-DF2": 12.1, "RPBE": 12.0}, "spread_in_decades": 1.0}, {"celsius": 600, "log10_per_second": {"r²SCAN+rVV10": 12.1, "HSE06-D3(BJ)": 11.8, "rev-vdW-DF2": null, "RPBE": 12.3}}]}]}, "states": {"about": "All of these are r²SCAN+rVV10's, unless a key names another method. An atom's number is its place in the cell, and a bonded neighbour is any atom within about 1.3 times the sum of the covalent radii, which at a saddle can be a mere contact. Energies count from the surface before the step, with any arriving gas far away. An imaginary wavenumber is from DFT's curvature along a direction that the optimiser's model gave, so its size is roughly a lower limit. Stiff vibrations are the harmonic ones above 1300 cm⁻¹, of the atoms around the reacting bonds alone. A slab's gap and edges are those of the whole thin slab at its k-points, surface states and underside included, so they aren't the material's own. Where a molecule has no bound empty level, its LUMO is a state of its box. The dipole is the whole cell's, and is positive where its positive end is on top. Bader's charges are from VASP's smooth valence density, in basins that critic2 found, and in tests lay up to 0.23 e from those of our DFT code (about 6% of Si's, and 10% of H's). ", "in_order": [{"state": "the surface before the step", "is": "a minimum", "lengths_Å": {"Al85–N91": 1.89}, "stiff_vibrations_per_cm": [3359], "bonded_neighbours_Å": {"Al85": "F97 1.66, N79 1.89, N81 1.89, N91 1.89", "N91": "H103 1.03, Al76 1.88, Al74 1.88, Al85 1.89"}, "bader_charges_e": {"Al85": 2.44, "N91": -2.08}, "gap_eV": {"r²SCAN+rVV10": 5.27, "HSE06-D3(BJ)": 6.05}, "band_edges_from_the_vacuum_eV": {"r²SCAN+rVV10": {"highest_filled": -8.55, "lowest_empty": -3.28}, "HSE06-D3(BJ)": {"highest_filled": -9.18, "lowest_empty": -3.14}}, "dipole_e_Å": 0.0}, {"state": "the arriving gas", "is": "a molecule of HCl", "lengths_Å": {"Cl121–H122": 1.28}, "stiff_vibrations_per_cm": [2979], "bonded_neighbours_Å": {"Cl121": "H122 1.28", "H122": "Cl121 1.28"}, "bader_charges_e": {"Cl121": -0.3, "H122": 0.3}, "homo_lumo_gap_eV": {"r²SCAN+rVV10": 7.79, "HSE06-D3(BJ)": 8.3}}, {"state": "the path's start", "is": "a minimum", "energy_eV": -0.43, "lengths_Å": {"Al85–Cl121": 3.86, "N91–H122": 3.45, "Cl121–H122": 1.29, "Al85–N91": 1.89}, "stiff_vibrations_per_cm": [2859, 3314], "bonded_neighbours_Å": {"Al85": "F97 1.68, N81 1.88, N79 1.88, N91 1.89", "N91": "H103 1.03, Al76 1.88, Al74 1.88, Al85 1.89", "Cl121": "H122 1.29", "H122": "Cl121 1.29"}, "bader_charges_e": {"Al85": 2.44, "N91": -2.09, "Cl121": -0.33, "H122": 0.35, "sum over the atoms from the gas": 0.03}, "gap_eV": {"r²SCAN+rVV10": 5.28, "HSE06-D3(BJ)": 6.05}, "dipole_e_Å": 0.03}, {"state": "the saddle", "is": "a saddle", "energy_eV": 1.77, "lengths_Å": {"Al85–Cl121": 2.42, "N91–H122": 1.15, "Cl121–H122": 1.67, "Al85–N91": 2.28}, "angles_deg": {"H122–Cl121–Al85": 54, "N91–Al85–Cl121": 73, "Cl121–H122–N91": 173, "Al85–N91–H122": 60}, "stiff_vibrations_per_cm": [1395, 1834, 2952], "bonded_neighbours_Å": {"Al85": "F97 1.70, N79 1.92, N81 1.93, N91 2.28, Cl121 2.42", "N91": "H103 1.05, H122 1.15, Al76 1.92, Al74 1.93, Al85 2.28", "Cl121": "H122 1.67, Al85 2.42", "H122": "N91 1.15, Cl121 1.67"}, "bader_charges_e": {"Al85": 2.45, "N91": -1.95, "Cl121": -0.68, "H122": 0.46, "sum over the atoms from the gas": -0.22}, "gap_eV": {"r²SCAN+rVV10": 5.27, "HSE06-D3(BJ)": 6.04}, "dipole_e_Å": -0.07}, {"state": "the path's end", "is": "a minimum", "energy_eV": 1.57, "lengths_Å": {"Al85–Cl121": 2.2, "N91–H122": 1.03, "Cl121–H122": 1.93, "Al85–N91": 2.95}, "stiff_vibrations_per_cm": [1646, 3094, 3155], "bonded_neighbours_Å": {"Al85": "F97 1.73, N81 1.93, N79 1.96, Cl121 2.20", "N91": "H122 1.03, H103 1.04, Al76 1.88, Al74 1.89", "Cl121": "Al85 2.20", "H122": "N91 1.03"}, "bader_charges_e": {"Al85": 2.43, "N91": -1.83, "Cl121": -0.75, "H122": 0.45, "sum over the atoms from the gas": -0.29}, "gap_eV": {"r²SCAN+rVV10": 5.26, "HSE06-D3(BJ)": 6.03}, "dipole_e_Å": -0.1}]}, "structures": {"about": "Positions in Å of the reacting groups and the atoms that hold them, with the vacuum along +z. The minima and saddles are r²SCAN+rVV10's. The slab is periodic in its plane, so two bonded atoms may be printed a cell apart.", "the path's start": "Al74 -4.70 8.79 15.63; Al76 -1.96 10.26 15.63; N79 -3.24 6.06 15.60; N81 -0.50 7.52 15.61; Al85 -2.14 7.29 16.51; N91 -3.02 8.96 16.47; F97 -1.90 6.75 18.08; H103 -3.21 9.24 17.44; Cl121 -4.31 8.22 19.57; H122 -3.54 7.20 19.39", "the saddle": "Al74 -4.74 8.79 15.61; Al76 -1.91 10.25 15.59; N79 -3.20 6.07 15.71; N81 -0.53 7.55 15.64; Al85 -2.01 7.11 16.80; N91 -3.10 9.10 16.57; F97 -0.95 6.52 17.99; H103 -3.29 9.86 17.28; Cl121 -3.48 7.31 18.71; H122 -3.30 8.43 17.48", "the path's end": "Al74 -4.75 8.81 15.62; Al76 -1.94 10.31 15.60; N79 -3.17 6.03 15.72; N81 -0.52 7.52 15.67; Al85 -1.79 6.75 16.90; N91 -3.20 9.32 16.58; F97 -0.53 6.34 18.02; H103 -3.51 9.94 17.35; Cl121 -3.04 7.26 18.64; H122 -2.93 8.55 17.21"}, "run_times": ["search for the step's paths with the learned potential PET-MAD and D3(BJ) (122 atoms): 1,833 s on 16 vCPUs (AMD EPYC).", "starts for a second search with the learned potential PET-MAD and D3(BJ) (122 atoms): 291 s on 8 vCPUs (AMD EPYC).", "searches for saddles and their ends with a learned potential, and not DFT (122 atoms): 20 s on one shared H100.", "single points on a second search's paths with the learned potential PET-MAD and D3(BJ) (122 atoms): 45 s on 4 vCPUs (Intel Xeon).", "r²SCAN+rVV10 relaxation in VASP, with the learned potential PET-MAD choosing the steps, 7 runs (120 to 122 atoms): 190 to 418 s each on 32 vCPUs (AMD EPYC, Intel Xeon).", "r²SCAN+rVV10 single point in VASP, after a rough start in RPBE, 10 runs (120 to 122 atoms): 163 to 385 s each on 32 vCPUs (AMD EPYC, Intel Xeon).", "r²SCAN+rVV10 relaxation of a molecule in VASP, with the learned potential PET-MAD choosing the steps (2 atoms): 57 s on 8 vCPUs (AMD EPYC).", "r²SCAN+rVV10 single point of a molecule in VASP, after a rough start in RPBE (2 atoms): 91 s on 8 vCPUs (AMD EPYC).", "r²SCAN+rVV10 search for saddles and their ends in VASP, with the learned potential PET-MAD choosing the steps (122 atoms): 3,091 s on 32 vCPUs (AMD EPYC).", "search for the lowest product with the learned potential PET-MAD and D3(BJ) (122 atoms): 556 s on 16 vCPUs (AMD EPYC).", "first guesses at the step's saddles with the learned potential PET-MAD and D3(BJ) (122 atoms): 275 s on 16 vCPUs (AMD EPYC).", "relaxations with a learned potential, and not DFT (122 atoms): 45 s on one shared H100.", "checks of the proposed structures with the learned potential PET-MAD and D3(BJ) (122 atoms): 13 s on 8 vCPUs (Intel Xeon).", "rev-vdW-DF2 single point in VASP, after a rough start in RPBE, 5 runs (120 to 122 atoms): 115 to 590 s each on 16 vCPUs (AMD EPYC, Intel Xeon).", "RPBE single point in VASP, after a rough start in RPBE, 5 runs (120 to 122 atoms): 108 to 413 s each on 16 vCPUs (AMD EPYC, Intel Xeon).", "HSE06-D3(BJ) single point in VASP, after a rough start in RPBE, 5 runs (120 to 122 atoms): 181 to 296 s each on 32 vCPUs (AMD EPYC, Intel Xeon).", "rev-vdW-DF2 single point of a molecule in VASP, after a rough start in RPBE (2 atoms): 48 s on 8 vCPUs (AMD EPYC).", "RPBE single point of a molecule in VASP, after a rough start in RPBE (2 atoms): 26 s on 8 vCPUs (AMD EPYC).", "HSE06-D3(BJ) single point of a molecule in VASP, after a rough start in RPBE (2 atoms): 37 s on 8 vCPUs (AMD EPYC).", "r²SCAN+rVV10 force constants by finite differences in VASP, 4 runs (120 to 122 atoms): 2,742 to 3,326 s each on 32 vCPUs (AMD EPYC).", "r²SCAN+rVV10 force constants by finite differences in VASP (2 atoms): 359 s on 8 vCPUs (AMD EPYC)."]}